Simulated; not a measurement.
{"material": "amorphous SiO₂/largely crystalline HfO₂ with an oxide layer of 75% La and 25% Al", "family": "dipole layers between amorphous silica and largely crystalline hafnia", "design": {"dopant": "La", "codopant": "Al", "share": 25}, "added_cations_1e14_per_cm2": {"Al": 1.81, "La": 5.44}, "method": "Learned potentials made this structure. NEP89 quenched the two films, and PET-MAD relaxed them, and then, with every mass set to 25 u, melted the middle of the stack at 5000 K, held it at 3200 K for 4.5 ps, cooled it to 1400 K in 9 ps and then to 100 K, and relaxed it. r²SCAN at 500 eV (PAW, Γ point, dipole correction) then relaxed it for up to 12 steps, towards 0.12 eV/Å. Atoms tagged 0 stayed where the potentials put them, and those tagged 2 moved as one body. The undoped stacks' and crystalline oxides' values were calculated beforehand in the DFT code, with the same PAW files. A threshold shift is the vacuum step of a blank, which is the same stack with a layer of HfO₂, less this stack's.", "check_against_measurements": "This method missed its check: for six elements, differences between mean shifts were 0.32 V off, where 0.25 was allowed and predicting no change gives 0.44. That supports a large change's direction, and not its size. The other quantities are unchecked. Measured with Al alone, in other stacks: +40 mV for each 10¹⁴/cm² (Suarez-Segovia et al., IEEE Electron Device Letters), and +0.12 V for 0.56 nm of its oxide (Zheng et al., IEEE Transactions on Electron Devices, 2022).", "limits": "There is no silicon channel, gate metal or fixed charge, and the layer was put at the interface by hand. The potentials have no explicit long-range electrostatics. PET-MAD's energies favour large dipoles more than r²SCAN's do, so it probably exaggerates differences between layers. The slab's free faces can set its gap. The melt's height is fixed by an assumed volume for each oxide, which the added thickness mostly repeats.", "note": "This is one small glass. Its step scatters from glass to glass by 0.6 to 1.2 V, depending on the layer, so only the mean of many is a prediction. A state's shares are as the DFT code divides it among the atoms, and another division would give other shares.", "zero_of_the_shifts": "The blank only adds HfO₂ to HfO₂, which should shift nothing, yet its vacuum step lies 0.26 ± 0.05 V from that of the stack with no layer, for an unknown cause. So the zero of these shifts is unsure by about that much, and those from the blank were mostly more negative than the measured ones.", "threshold_shift_of_all_cells_V": {"mean": -0.486, "standard_error": 0.073, "cells": 128, "mean_from_the_stack_with_no_layer": -0.221}, "r2SCAN": {"vacuum_step_hafnia_less_silica_eV": -0.882, "slab_gap_eV": 4.356, "highest_filled_state_shares": {"O": 0.95, "Si": 0.0, "Hf": 0.04, "Al": 0.0, "La": 0.0}, "lowest_empty_state_shares": {"O": 0.37, "Si": 0.01, "Hf": 0.27, "Al": 0.0, "La": 0.34}, "threshold_shift_V": -0.909, "largest_force_left_eV_per_angstrom": 0.246, "dopants": {"Al": {"effective_coordination_number": 3.91, "oxygen_bond_angstrom": 1.777, "share_of_its_oxygens_on_Si": 0.38, "share_of_its_oxygens_on_Hf": 0.38}, "La": {"effective_coordination_number": 5.2, "oxygen_bond_angstrom": 2.414, "share_of_its_oxygens_on_Si": 0.22, "share_of_its_oxygens_on_Hf": 0.65}}, "Si_O_Si_bridges": 44, "oxygens_on_one_Si": 8, "O_O_bonds": 0}, "structure_from_the_learned_potentials": {"cell_angstrom": [10.5, 10.5, 29.0], "elements": "O O Si O Si O Si O O O O Si O Si O O Si O O O O O O Si O O O O Si O O O Si Si Si O O Si O O Si O Si O O Si Si O O Si O Si Si O Si Si O O O O O O O O O O O Si O O Si Si Hf O O Hf O Hf Hf O O O O O O Hf O Hf O O O O O Hf Hf O Hf Hf O O Hf Hf O O Hf Hf Hf O O Hf O Hf O O O O O O Hf Hf O O O Hf O Hf O O O O O O O O O O O O Hf O O O Hf Hf Al O O O O O La La O O La O O Al O La O La O La", "tags": "11100011000100101010111111001111011110100100110001010000101110011011010122222211221222221121222212211121121121211122221212121121112111112112112111111111111111111111", "positions_angstrom": [[7.223, 3.293, 10.422], [4.91, 4.748, 9.743], [0.647, 6.234, 10.831], [10.055, 2.446, 8.962], [4.059, 4.326, 6.012], [10.076, 6.903, 7.804], [3.109, 7.012, 12.508], [4.718, 1.098, 13.936], [9.13, 8.247, 5.925], [6.52, 6.773, 7.767], [8.006, 0.011, 5.857], [4.291, 8.87, 10.209], [5.602, 4.932, 5.946], [1.937, 6.441, 5.704], [1.229, 7.298, 9.741], [5.473, 0.71, 6.595], [7.724, 6.36, 14.077], [7.048, 4.171, 7.999], [7.605, 7.201, 12.697], [9.766, 10.467, 7.71], [8.596, 0.979, 10.341], [6.263, 1.381, 11.83], [3.287, 9.135, 8.941], [3.275, 0.27, 9.207], [4.978, 2.626, 8.834], [9.825, 6.829, 11.486], [3.003, 5.303, 5.166], [2.064, 6.485, 7.33], [7.693, 1.99, 11.308], [8.894, 5.246, 14.114], [2.29, 3.413, 9.421], [4.279, 5.908, 12.782], [3.913, 1.186, 6.439], [8.591, 7.887, 11.534], [6.162, 3.703, 9.288], [3.611, 8.211, 11.516], [1.857, 6.16, 11.909], [9.46, 9.825, 6.22], [6.296, 5.646, 14.414], [7.665, 1.368, 8.052], [1.809, 9.397, 5.962], [7.979, 7.891, 9.974], [6.841, 5.403, 6.944], [6.835, 9.361, 7.971], [9.047, 9.302, 12.126], [0.709, 3.25, 9.907], [6.793, 7.977, 8.826], [0.389, 10.054, 5.436], [3.007, 0.001, 5.729], [4.973, 1.985, 12.614], [3.948, 2.685, 5.72], [3.781, 3.81, 8.922], [1.074, 7.456, 8.165], [0.328, 6.162, 5.399], [9.141, 1.09, 8.726], [9.542, 6.713, 6.277], [1.744, 0.553, 12.946], [3.537, 4.511, 7.493], [3.56, 2.161, 11.82], [4.572, 0.015, 10.258], [0.259, 4.786, 10.174], [3.166, 1.264, 7.884], [1.465, 8.93, 7.524], [0.87, 2.514, 11.364], [5.506, 7.946, 9.8], [2.218, 7.992, 5.2], [8.478, 2.416, 12.68], [4.971, 4.875, 13.822], [8.254, 5.712, 6.164], [2.067, 0.665, 10.207], [6.946, 0.243, 7.101], [2.09, 1.45, 11.649], [9.851, 8.802, 23.396], [2.847, 2.305, 21.828], [8.096, 4.709, 23.823], [8.099, 0.895, 22.308], [9.845, 2.307, 21.825], [4.598, 0.895, 22.311], [1.094, 5.25, 18.407], [8.107, 1.137, 20.132], [2.847, 7.553, 21.811], [1.099, 9.947, 23.828], [8.156, 8.953, 19.753], [8.102, 9.951, 23.829], [9.849, 5.026, 22.008], [6.349, 8.804, 23.4], [6.347, 10.28, 22.019], [1.1, 6.141, 22.291], [0.195, 8.828, 14.89], [8.066, 6.467, 20.172], [4.595, 9.95, 23.834], [1.081, 6.42, 20.098], [9.854, 7.553, 21.808], [2.849, 3.558, 23.409], [6.348, 3.562, 23.404], [8.097, 2.265, 23.78], [2.761, 2.583, 19.775], [9.847, 3.559, 23.407], [9.85, 10.28, 22.013], [4.645, 6.364, 20.198], [4.5, 10.41, 18.424], [4.569, 4.986, 18.652], [4.6, 2.263, 23.784], [2.84, 9.124, 17.97], [6.393, 7.601, 19.614], [1.099, 0.894, 22.307], [9.864, 2.513, 19.642], [8.114, 3.566, 19.432], [1.099, 7.505, 23.767], [9.772, 7.71, 19.694], [1.099, 4.703, 23.825], [10.093, 7.615, 16.214], [6.092, 6.231, 18.065], [2.793, 3.936, 18.05], [6.349, 5.026, 22.003], [8.102, 7.511, 23.762], [6.344, 2.306, 21.824], [2.85, 5.023, 22.011], [2.851, 7.855, 19.689], [8.099, 6.144, 22.289], [4.488, 0.36, 16.481], [4.6, 4.708, 23.825], [1.043, 8.924, 19.763], [2.848, 8.802, 23.399], [1.063, 1.157, 20.117], [8.126, 10.344, 18.299], [1.094, 2.26, 23.781], [2.987, 6.401, 18.264], [4.575, 3.642, 20.094], [6.411, 0.999, 18.229], [6.351, 7.556, 21.81], [1.108, 6.292, 16.385], [10.366, 3.724, 17.711], [5.118, 8.348, 15.446], [5.894, 3.549, 17.881], [9.914, 8.966, 17.734], [4.602, 7.51, 23.762], [4.648, 8.858, 19.791], [6.363, 2.451, 19.687], [2.849, 10.278, 22.015], [2.794, 1.204, 18.323], [4.615, 1.132, 20.125], [4.599, 6.142, 22.29], [1.139, 10.41, 18.294], [8.901, 3.439, 14.143], [1.047, 3.736, 19.941], [5.441, 3.478, 13.146], [10.377, 2.579, 14.562], [7.872, 3.233, 15.583], [4.01, 4.616, 15.104], [1.389, 2.702, 16.133], [3.165, 10.014, 14.79], [2.748, 7.731, 13.908], [9.831, 1.056, 18.172], [3.487, 6.763, 15.89], [1.378, 0.473, 16.233], [7.648, 10.237, 16.094], [6.676, 8.717, 16.118], [8.002, 7.365, 15.468], [6.151, 1.769, 15.837], [6.48, 8.871, 17.9], [7.984, 4.746, 17.438], [9.762, 6.388, 18.122], [9.972, 0.156, 13.69]]}, "structure_after_r2SCAN": {"cell_angstrom": [10.5, 10.5, 29.0], "elements": "O O Si O Si O Si O O O O Si O Si O O Si O O O O O O Si O O O O Si O O O Si Si Si O O Si O O Si O Si O O Si Si O O Si O Si Si O Si Si O O O O O O O O O O O Si O O Si Si Hf O O Hf O Hf Hf O O O O O O Hf O Hf O O O O O Hf Hf O Hf Hf O O Hf Hf O O Hf Hf Hf O O Hf O Hf O O O O O O Hf Hf O O O Hf O Hf O O O O O O O O O O O O Hf O O O Hf Hf Al O O O O O La La O O La O O Al O La O La O La", "tags": "11100011000100101010111111001111011110100100110001010000101110011011010122222211221222221121222212211121121121211122221212121121112111112112112111111111111111111111", "positions_angstrom": [[7.269, 3.237, 10.363], [4.924, 4.74, 9.732], [0.581, 6.16, 10.694], [10.055, 2.446, 8.962], [4.059, 4.326, 6.012], [10.076, 6.903, 7.804], [3.08, 6.598, 12.237], [4.646, 0.522, 13.314], [9.13, 8.247, 5.925], [6.52, 6.773, 7.767], [8.006, 0.011, 5.857], [4.212, 8.771, 10.168], [5.602, 4.932, 5.946], [1.937, 6.441, 5.704], [1.196, 7.337, 9.738], [5.473, 0.71, 6.595], [7.572, 5.938, 13.748], [7.048, 4.171, 7.999], [7.467, 6.674, 12.323], [9.766, 10.467, 7.71], [8.655, 0.847, 10.284], [6.187, 1.147, 11.304], [3.421, 9.091, 8.759], [3.117, 0.183, 9.152], [4.976, 2.614, 8.833], [9.864, 6.795, 11.489], [3.003, 5.303, 5.166], [2.064, 6.485, 7.33], [7.646, 1.835, 11.144], [8.886, 4.979, 14.027], [2.269, 3.449, 9.375], [4.249, 5.504, 12.504], [3.913, 1.186, 6.439], [8.486, 7.675, 11.451], [6.169, 3.686, 9.279], [3.508, 7.914, 11.346], [1.857, 5.764, 11.598], [9.46, 9.825, 6.22], [6.231, 5.094, 14.088], [7.665, 1.368, 8.052], [1.809, 9.397, 5.962], [8.041, 7.756, 9.856], [6.841, 5.403, 6.944], [6.835, 9.361, 7.971], [8.652, 9.061, 12.208], [0.679, 3.288, 9.822], [6.793, 7.977, 8.826], [0.389, 10.054, 5.436], [3.007, 0.001, 5.729], [4.834, 1.56, 12.111], [3.948, 2.685, 5.72], [3.784, 3.805, 8.923], [1.074, 7.456, 8.165], [0.328, 6.162, 5.399], [9.141, 1.09, 8.726], [9.542, 6.713, 6.277], [1.544, 0.405, 12.716], [3.537, 4.511, 7.493], [3.366, 2.026, 11.55], [4.201, -0.088, 10.458], [0.116, 4.802, 9.935], [3.166, 1.264, 7.884], [1.465, 8.93, 7.524], [0.798, 2.559, 11.274], [5.574, 8.032, 9.876], [2.218, 7.992, 5.2], [8.295, 2.163, 12.578], [4.869, 4.381, 13.502], [8.254, 5.712, 6.164], [1.779, 0.556, 9.989], [6.946, 0.243, 7.101], [1.869, 1.339, 11.457], [9.615, 8.218, 22.72], [2.611, 1.721, 21.151], [7.86, 4.125, 23.146], [7.863, 0.31, 21.631], [9.609, 1.723, 21.148], [4.362, 0.31, 21.634], [0.881, 4.66, 17.781], [7.855, 0.536, 19.465], [2.611, 6.968, 21.134], [0.863, 9.362, 23.152], [7.928, 8.374, 19.123], [7.866, 9.367, 23.152], [9.613, 4.441, 21.332], [6.113, 8.219, 22.724], [6.111, 9.695, 21.342], [0.864, 5.556, 21.614], [0.095, 8.214, 14.382], [7.807, 5.875, 19.423], [4.359, 9.366, 23.157], [0.827, 5.866, 19.453], [9.618, 6.969, 21.132], [2.613, 2.974, 22.732], [6.112, 2.977, 22.728], [7.86, 1.681, 23.104], [2.537, 1.991, 19.134], [9.611, 2.975, 22.73], [9.614, 9.695, 21.336], [4.467, 5.796, 19.556], [4.266, 9.891, 17.725], [4.344, 4.392, 18.054], [4.364, 1.679, 23.108], [2.647, 8.525, 17.202], [6.147, 7.071, 18.938], [0.863, 0.31, 21.63], [9.697, 1.964, 18.954], [7.902, 2.977, 18.874], [0.862, 6.92, 23.09], [9.562, 7.153, 19.012], [0.863, 4.119, 23.148], [9.989, 6.881, 15.557], [5.735, 5.761, 17.343], [2.611, 3.343, 17.449], [6.113, 4.442, 21.326], [7.865, 6.926, 23.086], [6.108, 1.721, 21.147], [2.614, 4.439, 21.334], [2.613, 7.314, 19.047], [7.863, 5.559, 21.612], [4.173, 0.081, 15.839], [4.364, 4.123, 23.148], [0.843, 8.368, 19.076], [2.612, 8.217, 22.722], [0.821, 0.579, 19.447], [7.901, 9.807, 17.717], [0.858, 1.676, 23.105], [2.768, 5.808, 17.725], [4.352, 3.059, 19.495], [6.17, 0.452, 17.568], [6.115, 6.972, 21.134], [1.035, 5.642, 15.817], [10.2, 3.111, 17.175], [5.014, 8.034, 14.771], [5.696, 3.015, 17.304], [9.697, 8.335, 17.075], [4.366, 6.926, 23.086], [4.405, 8.307, 19.087], [6.147, 1.882, 19.044], [2.612, 9.694, 21.338], [2.52, 0.622, 17.666], [4.363, 0.549, 19.443], [4.363, 5.558, 21.613], [0.878, 9.837, 17.583], [8.887, 3.137, 13.945], [0.871, 3.172, 19.371], [5.34, 2.987, 12.842], [10.384, 2.323, 14.238], [7.79, 2.769, 15.258], [3.895, 4.11, 14.767], [1.639, 2.224, 15.473], [3.001, 9.54, 14.15], [2.596, 7.227, 13.626], [9.599, 0.446, 17.528], [3.531, 6.403, 15.55], [1.078, -0.028, 15.565], [7.537, 9.852, 15.439], [6.56, 8.341, 15.468], [7.79, 7.009, 15.014], [5.979, 1.367, 15.233], [6.276, 8.394, 17.232], [7.752, 4.309, 17.005], [9.601, 5.803, 17.467], [9.712, -0.21, 13.853]]}, "run_times": ["melt and quench of 2 cells with the learned potential PET-MAD, 64 runs (164 atoms): 2,437 to 4,564 s each on 4 vCPUs (AMD EPYC, Intel Xeon).", "r²SCAN relaxation, 128 runs (164 atoms): 139 to 1,220 s each on 16 vCPUs (AMD EPYC, Intel Xeon).", "HSE06 single point, 4 runs (164 atoms): 522 to 1,167 s each on 16 vCPUs (AMD EPYC, Intel Xeon)."]}